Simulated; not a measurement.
{"formula": "C6H5Ag2BrO5S", "space_group": "P2_1/c", "property": "refractive index and optical absorption", "method": {"name": "r²SCAN+rVV10 by independent particles, moved to HSE06's gap, without excitons, local fields, phonons or spin–orbit coupling", "program": "dft", "known_error": "In our tests on 54 crystals with direct gaps over 1.2 eV, it missed the refractive index measured below the gap by 3% on average, while Abbe numbers were about a quarter too high, and absorption near the edge was often only half the measured."}, "notes": ["Local fields would lower the index and the absorption most for light polarised perpendicular to its layers. In our tests on four layered semiconductors, that index less the one within the layers was 0.2 to 0.6 too high, so a large birefringence may be half the real one, and a small one many times too small or of the wrong sign.", "The onsets share the error of HSE06's gap. In our tests on 80 compounds of Cu or Ag, HSE06 missed the measured gap by 0.35 eV on average, and was usually too narrow.", "Coordinates of k are in the reciprocal axes of the conventional cell.", "The remaining notes are on the crystal's structure and ground state.", "r²SCAN+rVV10 puts Cu's and Ag's filled d levels too high, so such a compound's gap is typically 0.6 to 1.1 eV too narrow, and can close."], "structure": {"cell": {"a": 9.559, "b": 10.936, "c": 9.271, "beta": 102.21}, "sites": [["Ag", "4e", 0.0666, 0.1373, 0.4508], ["Ag", "4e", 0.2558, 0.6135, 0.891], ["H", "4e", 0.0052, 0.6958, 0.3659], ["H", "4e", 0.1336, 0.6623, 0.6243], ["H", "4e", 0.3721, 0.0339, 0.0322], ["H", "4e", 0.4596, 0.7213, 0.3721], ["H", "4e", 0.459, 0.1512, 0.6204], ["C", "4e", 0.0207, 0.6393, 0.5917], ["C", "4e", 0.0447, 0.0811, 0.8035], ["C", "4e", 0.0522, 0.1606, 0.0534], ["C", "4e", 0.1883, 0.0433, 0.8541], ["C", "4e", 0.1946, 0.123, 0.0961], ["C", "4e", 0.2623, 0.0642, 0.9983], ["O", "4e", 0.0266, 0.5627, 0.8327], ["O", "4e", 0.1952, 0.6344, 0.1672], ["O", "4e", 0.2971, 0.061, 0.6203], ["O", "4e", 0.4194, 0.5667, 0.3236], ["O", "4e", 0.4675, 0.6967, 0.916], ["S", "4e", 0.2819, 0.5299, 0.234], ["Br", "4e", 0.297, 0.1512, 0.2929]], "relaxed_in": "r²SCAN+rVV10", "starting_structure": "a measured one from the Crystallography Open Database"}, "values": {"refractive_index_at_long_wavelengths": 1.88, "electronic_permittivity": 3.54, "refractive_index_at_589_nm": 1.94, "refractive_index_at_589_nm_by_polarisation": {"along b": 1.84, "at 19° from a": 1.9, "at 31° from c": 2.07}, "birefringence_at_long_wavelengths": 0.203, "birefringence_at_589_nm": 0.231, "abbe_number": 20, "onset_of_direct_absorption_at_1_per_μm_eV": 3.66, "onset_above_band_gap_eV": 0.12, "onset_of_direct_absorption_at_10_per_μm_eV": 3.94, "direct_absorption_at_589_nm_per_μm": 0, "efficiency_of_an_ideal_solar_cell_0.5_μm_thick_by_direct_absorption_percent": 0.7}, "ground_state": {"method": "r²SCAN+rVV10", "program": "dft", "energy_above_hull_meV_per_atom": 287, "magnetic_order": "none"}, "notes_on_the_results": {"notes": ["Every transition is moved up by 0.79 eV, which makes the least direct gap 3.55 eV, as in HSE06. That is also its band gap, to within 0.02 eV.", "The transition across r²SCAN+rVV10's least direct gap, at the zone-boundary point k = (0.5, 0, 0), is forbidden or nearly so: its Kane energy 2|p|²/m is under 0.01 eV. The first transition at that point whose mean Kane energy is 1 eV or more lies 1.05 eV higher.", "Some polarisation reaches 1 per μm at 3.64 eV, and at 3.88 eV all of them do, a spread of 0.23 eV. The first polarisation lies along b and the last at 22° from c, 90° apart.", "Up to 11 eV, the mean ε₂, smoothed by 0.1 eV, has 5 peaks, of which the lowest in energy and the most prominent are 1.7 at 4.1 eV, 3.3 at 4.9 eV, 2.1 at 6.1 eV and 3.0 at 8.7 eV.", "The remaining notes are on the crystal's structure and ground state.", "Its volume ends 7% smaller than in the measured structure from which it began. The calculation leaves out thermal and zero-point expansion."]}, "run_times": {"this_property": ["HSE06 single point with band energies (80 atoms, 6 k-points, bands at 6 k-points): 97 s on 32 vCPUs (Intel Xeon).", "r²SCAN+rVV10 single point with independent-particle optics (80 atoms, 3×3×3 k-mesh, 434 bands, k·p interpolation between the k-points): 75 s on 16 vCPUs (AMD EPYC).", "r²SCAN+rVV10 single point with independent-particle optics (80 atoms, 3×3×3 k-mesh, 1 k-point for the optics, 118 empty bands): 51 s on 16 vCPUs (AMD EPYC).", "Together these used 85 vCPU-minutes."]}}